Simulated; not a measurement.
{"formula": "LaGaOS2", "space_group": "Pca2_1", "property": "refractive index and optical absorption", "method": {"name": "r²SCAN by independent particles, moved to HSE06's gap, without excitons, local fields, phonons or spin–orbit coupling", "program": "dft", "known_error": "In our tests on 54 crystals with direct gaps over 1.2 eV, it missed the refractive index measured below the gap by 3% on average, while Abbe numbers were about a quarter too high, and absorption near the edge was often only half the measured."}, "notes": ["r²SCAN misplaces the f levels of La, so the transitions from or to them are unreliable.", "The onsets share the error of HSE06's gap. In our tests on 150 semiconductors to which it gave 1 to 4 eV, HSE06 missed the measured gap by 0.3 eV on average, and was up to about 1 eV too narrow in ionic ones.", "The remaining notes are on the crystal's structure and ground state.", "The gap in r²SCAN is typically 20 to 30% too narrow, by our tests."], "caution": "The crystal's structure or ground state is in some doubt; see the notes after the results.", "structure": {"cell": {"a": 5.909, "b": 11.695, "c": 5.845}, "sites": [["La", "4a", 0.0011, 0.103, 0], ["Ga", "4a", 0.0758, 0.4009, 0.4155], ["O", "4a", 0.2495, 0.9991, 0.2479], ["S", "4a", 0.0091, 0.7745, 0.0024], ["S", "4a", 0.048, 0.4197, 0.0204]], "relaxed_in": "r²SCAN", "starting_structure": "a guess, made by putting other elements into another crystal's structure, and relaxing or resizing it with learned potentials"}, "values": {"refractive_index_at_long_wavelengths": 2.3, "electronic_permittivity": 5.3, "refractive_index_at_589_nm": 2.39, "refractive_index_at_589_nm_by_polarisation": {"along a": 2.33, "along b": 2.47, "along c": 2.37}, "birefringence_at_long_wavelengths": 0.121, "birefringence_at_589_nm": 0.145, "abbe_number": 20, "onset_of_direct_absorption_at_1_per_μm_eV": 4.01, "onset_above_band_gap_eV": 0.43, "onset_of_direct_absorption_at_10_per_μm_eV": 4.46, "direct_absorption_at_589_nm_per_μm": 0, "efficiency_of_an_ideal_solar_cell_0.5_μm_thick_by_direct_absorption_percent": 0.1}, "ground_state": {"method": "r²SCAN", "program": "dft", "energy_above_hull_meV_per_atom": 0, "magnetic_order": "none"}, "notes_on_the_results": {"notes": ["Every transition is moved up by 0.69 eV, which makes the least direct gap 3.57 eV, as in HSE06. That is also its band gap.", "The transition across r²SCAN's least direct gap, at Γ, is weak: its Kane energy 2|p|²/m is 0.04 eV, as a mean over polarisations (0.00 along a, 0.11 along b and 0.00 along c). That is summed over the 2 transitions within about 0.03 eV of the lowest. The first transition at that point whose mean Kane energy is 1 eV or more lies 0.48 eV higher.", "Direct absorption that is under 1 per μm, but can still matter in a thick piece, begins at the least direct gap of 3.57 eV.", "The polarisations' onsets lie close together: their spread, from where one reaches 1 per μm to where all do, is 0.05 eV.", "Up to 11 eV, the mean ε₂, smoothed, has peaks of 9.0 at 6.0 eV and 8.9 at 7.4 eV.", "The remaining notes are on the crystal's structure and ground state.", "Learned potentials relaxed some other structures of this formula and put them higher, and DFT didn't calculate them, so one may still be lower."]}, "run_times": {"this_property": ["HSE06 single point with band energies (20 atoms, 24 k-points, bands at 3 k-points): 42 s on 16 vCPUs (AMD EPYC).", "r²SCAN single point with independent-particle optics, 2 runs (20 atoms, 48 k-points): 51 s (1 k-point for the optics, 85 empty bands) and 12 min (126 empty bands) on 4 vCPUs (AMD EPYC).", "Together these used 64 vCPU-minutes."]}}